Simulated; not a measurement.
{"fragment": "OH", "formula": "HO", "covered_by": "(MeCp)*, 3 in the cell, or 1.9 a nm²", "abbreviations": {"MeCp": "methylcyclopentadienyl, C6H7"}, "face": "Ir(111)", "about": "Part of a network of reactions for the thermal atomic layer deposition of Ir on itself. The slab was cut from the crystal at rev-vdW-DF2's lattice (a = 3.859 Å), and is 11.1 Å thick, with its lowest 67% of atoms held. In rev-vdW-DF2's tests of this slab with Cl, CO and an adatom, a finer k-mesh than the energies' moved an energy of adsorption by up to 0.02 eV (1.0%), a wider cell (where the site was the same) by 0.05 eV (2.3%), and more held layers by 0.06 eV (2.9%), where the percentages are of those energies' mean size.", "method": "Plane-wave PAW DFT in our DFT code. rev-vdW-DF2 made the structures and vibrations, from starts that learned potentials proposed, and r²SCAN+rVV10, optB88-vdW and RPBE are single points on those structures. optB88-vdW is close kin to rev-vdW-DF2, so their agreement shows little. RPBE has no dispersion, so it binds large fragments too weakly, to the slab and to each other. A star marks what is adsorbed. Energies are electronic, with no zero-point energy unless they say so. PET-MAD ran with D3 dispersion. The slab is Ir150, with its lowest 100 atoms held, in a cell of 1.61 nm² by 27.5 Å, with a dipole correction. Its k-mesh is 2×2 shifted for structures and 3×3 shifted for energies, which are extrapolated from a Gaussian smearing of 0.2 eV. Each energy had a search for lower electronic states. rev-vdW-DF2's also tested for a magnet, and the other methods have spin only where it found one. In a bond or a structure the slab's atoms are marked (s) and the layer's (l), and z is from the slab's highest atom under the layer alone. Atoms count as bonded within 1.22 times the sum of their covalent radii plus 0.1 Å, and hollows of different stacking aren't told apart. Wavenumbers are with the slab held still, so by the reduced mass the stretch of a bond to one of its atoms is too low, by up to about half where that atom is much the lighter. The layer is held still too, so the stretch of a heavy atom's bond to one of its light atoms can be several times too low. The layer's copies are spectators, and whatever the equation names is added to them. Every structure has that same count, which stay whole on the slab but are arranged anew, and its energy is taken against the layer alone, as its own search arranged it, which needn't be the lowest way. What is added can squeeze the spectators into the rest of a small cell, which can cost more than on a wide face at this coverage. Only a metal atom that is added, bare or in a complex, may bond to spectators, and not if one of its ligands is their like. Any other bond to one counts as another species, and so as another step. Whether such a layer would form, or last at a process's temperature, isn't tested here.", "the_layer_alone_in_rev-vdW-DF2": {"copies_by_their_bonds": {"C to 1 Ir (×5)": 3}}, "known_errors": ["Against 9 binding energies of H, O and small molecules on Ru, Rh and Ir, derived from measurements, the mean absolute error was 0.33 eV (29% of the mean size) in rev-vdW-DF2, 0.49 (43%) in r²SCAN+rVV10, 0.33 (29%) in optB88-vdW and 0.29 (25%) in RPBE. In rev-vdW-DF2, all of them were too strong. RPBE's error is mostly that of NH₃ and two alkanes, which it binds too weakly or not at all. In rev-vdW-DF2, 7 differences between them of over 0.2 eV (0.61 on average) were 25% off, and 100% had the right sign. So rev-vdW-DF2 missed our pass mark (0.2 eV and 25%, with differences under 50% off and 85% right in sign). Trends between faces are barely tested. No measured case had a halogen, a precursor or a large ligand, or was on Mo or a compound.", "That check is of clean faces. Among spectators only two values were checked, water's binding among O on Ru and CO's barrier to burning among O on Rh (with 0.44 of a layer, against the measured 0.5), and the mean absolute error was 0.18 eV (20% of the mean size) in rev-vdW-DF2, 0.33 (37%) in r²SCAN+rVV10, 0.18 (21%) in optB88-vdW and 0.27 (30%) in RPBE. These are too few for a pass.", "A lower arrangement may exist. A fragment that is no step's reactant has seldom had such a start.", "Of 161 random states and tops on covered faces, a search twice as long from another seed found one lower by over 0.1 eV for 29 (18%), by 1.12 eV at most, and only a higher one for 25. It found one for 1 of the 2 that had none.", "In 14 random cases with no spin in the narrower cells, VASP's r²SCAN+rVV10 gave the saddles' heights over their two ends within 0.008 eV of this program's on average (1.0% of their mean size), and 0.04 eV at worst."], "search": "The learned potential PET-MAD relaxed 73 starts, and then 32 changes to the lowest. Some were set aside, as it bonded to a spectator (8 starts); a spectator broke up (3 starts). Another learned potential relaxed the lowest again. DFT relaxed 4 of the proposed structures.", "reaction": "H2O(g) → OH* + 0.5 H2(g)", "its_energy_eV": {"covered": {"rev-vdW-DF2": 0.11, "r²SCAN+rVV10": 0.03, "optB88-vdW": 0.06, "RPBE": 0.62, "range": "0.59 eV, 288% of their mean size (0.08 eV without RPBE)", "signs": "too near zero to tell"}, "clean": {"rev-vdW-DF2": 0.2, "r²SCAN+rVV10": 0.1, "optB88-vdW": 0.18, "RPBE": 0.67}}, "rise_from_the_clean_face_eV": {"rev-vdW-DF2": -0.09, "r²SCAN+rVV10": -0.07, "optB88-vdW": -0.12, "RPBE": -0.05, "range": "0.07 eV, of values near zero (0.05 eV without RPBE)", "signs": "agree"}, "in_rev-vdW-DF2": {"bonded": "O to 1 Ir", "bonded_on_the_clean_face": "O to 2 Ir", "bonds_to_the_slab_Å": {"O1–Ir(s)": [2.03]}, "own_bonds_Å": {"O1–H2": 0.98}, "bader_charge_e": -0.48, "bader_charges_e": {"O1": -1.0, "H2": 0.51}, "work_function_eV": {"the_layer_alone": 4.01, "with_it": 4.11}, "wavenumbers_cm-1": "154 183 248 449 875 3594", "to_the_nearest_spectators_Å": ["O1–H(l) 2.02", "O1–H(l) 2.39", "H2–H(l) 3.09"], "structure_Å": "O1 0.00 0.00 1.91; H2 -0.82 0.50 2.10; Ir(s) 0.14 -0.10 -0.11; H(l) 0.39 -1.91 2.42; H(l) 2.15 0.96 2.34; H(l) -3.84 -0.07 2.39"}, "notes": ["Some of the clean face's values are from a cell of another width."], "run_times": ["a search for a fragment's layers with the learned potential PET-MAD (241 atoms): 2,875 s on 16 vCPUs (AMD EPYC).", "anneals by molecular dynamics, and relaxations with a learned potential, and not DFT (189 atoms): 151 s on one shared H100.", "relaxations with a learned potential, and not DFT, 2 runs (189 to 191 atoms): 2 s each on one shared H100.", "rev-vdW-DF2 relaxation of a slab in our DFT code, 8 runs (189 to 191 atoms): 233 to 824 s each on 16 vCPUs (AMD EPYC, Intel Xeon).", "a run of our DFT code that needed more memory, 3 runs (189 to 191 atoms): 253 to 425 s each on 16 vCPUs (AMD EPYC, Intel Xeon).", "rev-vdW-DF2 single point on a slab in our DFT code, with a search for lower electronic states, 3 runs (189 to 191 atoms): 683 to 916 s each on 32 vCPUs (AMD EPYC).", "a search for a fragment's poses with the learned potential PET-MAD (152 atoms): 222 s on 16 vCPUs (AMD EPYC).", "a search for a fragment's poses among spectators with the learned potential PET-MAD (191 atoms): 674 s on 16 vCPUs (AMD EPYC).", "r²SCAN+rVV10 single point on a slab in our DFT code, with a search for lower electronic states, 2 runs (189 to 191 atoms): 792 to 807 s each on 16 vCPUs (AMD EPYC).", "optB88-vdW single point on a slab in our DFT code, with a search for lower electronic states, 2 runs (189 to 191 atoms): 238 to 276 s each on 16 vCPUs (AMD EPYC).", "RPBE single point on a slab in our DFT code, with a search for lower electronic states, 2 runs (189 to 191 atoms): 256 to 335 s each on 16 vCPUs (AMD EPYC, Intel Xeon).", "rev-vdW-DF2 single point on a slab in our DFT code, with a search for lower electronic states (189 atoms): 169 s on 16 vCPUs (AMD EPYC).", "rev-vdW-DF2 force constants of an adsorbate by finite differences in our DFT code (191 atoms): 936 s on 16 vCPUs (AMD EPYC)."]}